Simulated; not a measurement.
{"formula": "RbB3O5", "space_group": "C2/c", "property": "band gap", "method": {"name": "HSE06, without phonons or spin–orbit coupling, but for the values that name the coupling", "program": "dft"}, "notes": ["The remaining notes are on the crystal's structure and ground state.", "A real form can lie above another if it is made at high pressure or temperature. DFT can also misrank two forms, as r²SCAN puts rutile above anatase, and hcp Co above bcc."], "values": {"band_gap_eV": 7.61, "gap_type": "direct", "valence_top_at": "Γ", "conduction_bottom_at": "Γ", "least_direct_gap_eV": 7.61, "band_gap_with_spin_orbit_eV": 7.61}, "structure": {"cell": {"a": 9.852, "b": 8.873, "c": 9.193, "beta": 103.88}, "sites": [["Rb", "8f", 0.078, 0.1549, 0.4464], ["B", "8f", 0.0738, 0.4616, 0.9325], ["B", "8f", 0.1801, 0.2512, 0.8204], ["B", "8f", 0.2026, 0.492, 0.2358], ["O", "8f", 0.0819, 0.4916, 0.0971], ["O", "8f", 0.0911, 0.3036, 0.9041], ["O", "8f", 0.1546, 0.4418, 0.3644], ["O", "8f", 0.1865, 0.099, 0.799], ["O", "8f", 0.2454, 0.1489, 0.2431]], "relaxed_in": "r²SCAN", "starting_structure": "a calculated one from the Materials Project"}, "ground_state": {"method": "r²SCAN", "program": "dft", "energy_above_hull_meV_per_atom": 11, "band_gap_eV": 6.52, "magnetic_order": "none"}, "notes_on_the_results": {"notes": ["Spin–orbit coupling doesn't change the gap in r²SCAN on this structure, and so is taken not to change HSE06's.", "The remaining notes are on the crystal's structure and ground state.", "The crystal lies 11 meV per atom above another structure of this formula, one from the Materials Project in space group P2_12_12_1."], "on_the_method": {"known_error": "In our tests on 19 crystals other than halides to which it gave over 6 eV, HSE06 missed the measured gap, mostly an edge of absorption, by 0.65 eV on average, and was usually too narrow."}}, "run_times": {"this_property": ["HSE06 single point with band energies (36 atoms, 16 k-points, bands at 3 k-points): 23 s on 16 vCPUs (AMD EPYC).", "r²SCAN+SOC single point with band energies (36 atoms, 30 k-points, with a search for the band edges over many further k-points): 22 s on 16 vCPUs (AMD EPYC).", "Together these used 12 vCPU-minutes.", "Of these, the runs added for a study of the band edges with spin–orbit coupling (methods run: r²SCAN+SOC) used 5.9 vCPU-minutes.", "A calculation may also rest on runs that weren't added for it."]}}